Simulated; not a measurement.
{"formula": "LaSi2", "space_group": "I4_1/amd", "property": "relaxed structure and ground state", "method": {"name": "r²SCAN", "program": "ABINIT 10.8.3", "in_general": "The crystal is relaxed with density functional theory in ABINIT, a plane-wave PAW code, using r²SCAN, a meta-GGA functional, with spin. DFT starts from a learned potential's guess (PET-MAD or PET-OMat) where that lies near the starting structure, and from the starting structure too where the guess goes far. A few collinear magnetic orders are tried wherever a moment survives, and the relaxation keeps the starting symmetry unless such an order lowers it. All this is at 0 K, for perfectly ordered crystals, without zero-point energy, spin–orbit coupling, a Hubbard U or long-range dispersion forces. ABINIT's PAW files are the JTH set, which was made with PBE."}, "structure": {"origin_choice": 2, "cell": {"a": 4.394, "c": 13.626}, "sites": [["La", "4a", 0, 0.75, 0.125], ["Si", "8e", 0, 0.25, 0.2896]], "relaxed_in": "r²SCAN", "starting_structure": "a calculated one from the Materials Project", "before_relaxation": {"space_group": "I4_1/amd", "origin_choice": 2, "cell": {"a": 4.388, "c": 13.61}, "sites": [["La", "4a", 0, 0.75, 0.125], ["Si", "8e", 0, 0.25, 0.2892]]}}, "values": {"volume_Å3_per_atom": 21.92, "density_g_per_cm3": 4.92, "formation_energy_eV_per_atom": -0.695, "band_gap_eV": 0.0, "magnetic_order": "none"}, "notes_on_the_results": {"notes": ["Relaxed LaSi₂: space group I4_1/amd, 6 atoms in the primitive cell, 21.92 Å³ per atom, 4.92 g/cm³", "Neighbours: La has 12 Si (4 at 3.14 and 8 at 3.32 Å). Si has 3 Si (1 at 2.33 and 2 at 2.45 Å) and 6 La (2 at 3.14 and 4 at 3.32 Å).", "Formation energy: −0.695 eV per atom, from double hcp La (space group P6_3/mmc) and Si (space group Fd-3m).", "Magnetism: no moments. No lower state came from starting with parallel spins.", "Band gap (r²SCAN): none, so it is a metal. The density of states at the Fermi level, averaged over about 0.1 eV, is 0.42 per eV per atom."]}, "run_times": {"this_calculation": ["ABINIT, r²SCAN single point, 4 runs (6 atoms): from 50 s (200 k-points, light settings) to 3.3 min (200 k-points, spin-polarised, light settings) on 16 vCPUs, summing to 6.9 min.", "The learned potential PET-OMat, finite-difference Hessian to precondition DFT's relaxation, 2 runs (6 atoms): 9 s each on 4 vCPUs (AMD EPYC).", "ABINIT, r²SCAN relaxation, 2 runs (6 atoms): 7.5 min (400 k-points, 4 steps) and 10 min (147 k-points, 7 steps) on 16 vCPUs.", "ABINIT, r²SCAN single point with band energies (6 atoms, 400 k-points, bands at 87 k-points): 3.2 min on 16 vCPUs (Intel Xeon).", "Together these used 7.4 vCPU-hours."]}}